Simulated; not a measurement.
{"formula": "CaBi2F8", "space_group": "I4/mmm", "property": "spin–orbit splittings at the band edges", "method": {"name": "r²SCAN with spin–orbit coupling", "program": "dft", "known_error": "In our tests on 11 semiconductors with no atom heavier than tellurium, r²SCAN's split-off energies were typically 5% under the measured ones (in Carrier and Wei, arXiv:cond-mat/0403409), while its gaps are usually too narrow, and its spin splittings have had only one test against measurement (Sakano et al., arXiv:1205.3005)."}, "notes": ["The bands, and so the gap, were made self-consistent with spin–orbit coupling, with no atom moved.", "The crystal has an inversion, which with time reversal keeps every level twofold, so no band's spins are split.", "Coordinates of k are in the reciprocal axes of the conventional cell.", "The remaining notes are on the crystal's structure and ground state.", "Without spin–orbit coupling, the gap in r²SCAN of a compound of Pb, Bi or Po can be far wider than the real one, as it is in PbTe and Bi₂Te₃.", "With spin–orbit coupling a gap in r²SCAN is usually too narrow, so it needn't be nearer the real one than the gap without."], "structure": {"cell": {"a": 5.586, "c": 11.094}, "sites": [["Ca", "2a", 0, 0, 0], ["Bi", "4d", 0, 0.5, 0.25], ["F", "16m", 0.2358, 0.2358, 0.1317]], "relaxed_in": "r²SCAN", "starting_structure": "a calculated one, made by putting other elements into a structure from the Materials Project or the Crystallography Open Database and relaxing it with the learned potential PET-OMat"}, "values": {"r²SCAN_gap_without_the_coupling_eV": 4.28, "r²SCAN_gap_with_the_coupling_eV": 3.7, "valence_top_at": "Γ", "conduction_bottom_at": "zone-boundary point k = (0, 0, 1)", "valence_spin_splitting_meV": 0, "valence_spin_splitting_coefficient_α_eV_Å": 0, "conduction_spin_splitting_meV": 0, "conduction_spin_splitting_coefficient_α_eV_Å": 0}, "ground_state": {"method": "r²SCAN", "program": "dft", "energy_above_hull_meV_per_atom": 72, "magnetic_order": "none"}, "notes_on_the_results": {"notes": ["Without the coupling, neither edge is a threefold level that lies clear of the other bands, so no split-off energy is given."]}, "run_times": {"this_property": ["r²SCAN+SOC single point with band energies (11 atoms, 75 k-points, with a search for the band edges over many further k-points): 10 s on 16 vCPUs (AMD EPYC)."]}}